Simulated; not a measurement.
{"formula": "Ag4AuZn2", "space_group": "Pbam", "property": "electric field gradients and quadrupole couplings", "method": {"name": "r²SCAN", "program": "dft", "known_error": "These runs use's own PAW data, which differ from the ground state's."}, "notes": ["The gradients are for atoms at rest. Vzz is the tensor's principal value of largest size. A coupling is the size of eQVzz/h, for the isotope's tabulated quadrupole moment Q (Stone, IAEA, INDC(NDS)-0833, 2021). A site's number counts its element's sites in the structure's order.", "Spin–orbit coupling is left out, which can move the gradients at and beside Au. In our tests it moved some heavy elements' by next to nothing, and Bi's in Bi₂Se₃ by over half."], "caution": "Some of these results are doubtful; see the notes after them.", "structure": {"cell": {"a": 5.36, "b": 10.332, "c": 4.265}, "sites": [["Ag", "4g", 0.0247, 0.3586, 0], ["Ag", "4h", 0.1335, 0.8037, 0.5], ["Au", "2a", 0, 0, 0], ["Zn", "4h", 0.2219, 0.5489, 0.5]], "relaxed_in": "r²SCAN", "starting_structure": "a calculated one from the Alexandria database"}, "values": {"sites": {"Ag1": {"Vzz_1e21_V_per_m2": 2.54, "asymmetry": 0.88}, "Ag2": {"Vzz_1e21_V_per_m2": -1.69, "asymmetry": 0.74}, "Au": {"Vzz_1e21_V_per_m2": 10.5, "asymmetry": 0.11, "Vzz_axis": "at 67° to its shortest bond (to Zn)", "isotope": "197Au", "quadrupole_coupling_size_MHz": 139, "highest_NQR_line_MHz": 69.7}, "Zn": {"Vzz_1e21_V_per_m2": 1.87, "asymmetry": 0.5, "isotope": "67Zn", "quadrupole_coupling_size_MHz": 5.52, "highest_NQR_line_MHz": 1.58}}}, "ground_state": {"method": "r²SCAN", "program": "dft", "energy_above_hull_meV_per_atom": 71, "magnetic_order": "none"}, "notes_on_the_results": {"notes": ["At Au, a coarser mesh of k-points changes the gradient by 11%.", "Among the atoms of Au, Vzz lies along 2 different directions.", "By Löwdin's projections in the DFT code, Au's d orbitals hold 9.80 electrons, and dxy + dx²−y² − (dxz + dyz)/2 − dz² is −0.03, with z along the axis of Vzz. These counts move charge from anions to cations, so they compare only between sites with like neighbours, and to about 0.03 electron. A positive imbalance makes Vzz more positive, but uneven p orbitals, which aren't counted, often outweigh it.", "The gradient at Au is less sure than the known error says. Those of linear gold(I) were 11 to 38% too small, and those of square-planar gold(III) up to 1.9 mm/s off, most of all where the measured one is near zero.", "At Ag1, Ag2 and Zn, a coarser mesh of k-points may change the gradient by up to a quarter, or by 0.04 × 10²¹ V/m² where it is small.", "Where the asymmetry is near 1, Vzz's sign and axis say little.", "The remaining notes are on the crystal's structure and ground state.", "The crystal's relaxation moved far from the starting structure.", "The crystal's relaxation began in space group P2_1/c with 14 atoms in the primitive cell, and ended within 0.03 Å of the higher symmetry of space group Pbam."]}, "run_times": {"this_property": ["r²SCAN single point with electric field gradients (14 atoms, 792 k-points): 58 s on 4 vCPUs (Intel Xeon).", "r²SCAN single point with electric field gradients on a coarser k-mesh as a check (14 atoms, 378 k-points): 52 s on 4 vCPUs (Intel Xeon).", "r²SCAN single point (14 atoms, 378 k-points): 43 s on 16 vCPUs (Intel Xeon).", "Together these used 19 vCPU-minutes."]}}